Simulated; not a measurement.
{"formula": "BaAu6Si", "space_group": "R-3m", "property": "band gap", "method": {"name": "HSE06, without phonons or spin–orbit coupling", "program": "dft", "known_error": "In our tests HSE06 closed several narrow gaps, of up to 0.3 eV, and an optical one of 0.75 eV. A zero can also be false where the real crystal has a lower symmetry."}, "values": {"band_gap_eV": 0.0, "band_gap_with_spin_orbit_eV": null}, "structure": {"cell": {"a": 6.695, "c": 13.725}, "sites": [["Ba", "3a", 0, 0, 0], ["Au", "18h", 0.137, 0.863, 0.234], ["Si", "3b", 0, 0, 0.5]], "relaxed_in": "r²SCAN", "starting_structure": "a calculated one from the Alexandria database"}, "ground_state": {"method": "r²SCAN", "program": "dft", "energy_above_hull_meV_per_atom": 40, "band_gap_eV": 0.0, "band_gap_with_spin_orbit_eV": 0.0, "magnetic_order": "none"}, "notes_on_the_results": {"notes": ["HSE06 with spin–orbit coupling wasn't run, since so plain a metal would have no gap with it either."]}, "run_times": {"this_property": ["HSE06 single point with band energies (8 atoms, 80 k-points, bands at 8 k-points): 30 s on 16 vCPUs (AMD EPYC)."]}}